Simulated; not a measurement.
{"formula": "Hf3Ni2Cu4", "space_group": "P-62m", "property": "relaxed structure and formation energy", "method": {"name": "r²SCAN", "program": "dft", "known_error": "On alloys and other crystals with few anions or none in our tests, it missed measured formation enthalpies by 0.05 eV per atom and volumes by 1.5% on average. Its competing phases and elements may have used any of our builds. Put on one zero, their energies agreed within 0.13 meV per atom in nine of ten, but about one magnetic run in fifty ended in another state."}, "notes": ["A learned potential took the relaxation's first steps, and DFT finished it. No distortion of lower symmetry was looked for, except any that an order of spins or orbitals brings, so the crystal may be unstable against one.", "The values with spin–orbit coupling rest on a further run, with no atom moved. All the others leave it out.", "The hull is built from a list of measured and predicted phases of these elements, in the same method. Most of those were relaxed by a learned potential and then loosely by DFT, which in a few left the potential's cell as it was.", "In our tests the cohesive energies of 22 transition metals missed by 0.4 eV per atom on average, and a compound carries its elements' errors in proportion.", "The states at the Fermi level are averaged over about 0.1 eV.", "A label such as Cu1 counts that element's sites, in the structure's order.", "The formation energy is relative to hcp Hf, ferromagnetic fcc Ni and fcc Cu.", "Our list of phases has no other structure of this formula, so none was compared."], "values": {"formation_energy_eV_per_atom": -0.306, "energy_above_hull_meV_per_atom": 8, "cohesive_energy_eV_per_atom": 5.19, "band_gap_eV": 0.0, "states_at_fermi_level_per_eV_per_atom": 0.5, "unenhanced_sommerfeld_coefficient_mJ_per_K2_per_mol_of_atoms": 1.18, "density_g_per_cm3": 11.48, "volume_Å3_per_atom": 14.57, "magnetic_order": "none", "formation_energy_with_spin_orbit_eV_per_atom": -0.31, "band_gap_with_spin_orbit_eV": 0.0, "states_at_fermi_level_with_spin_orbit_per_eV_per_atom": 0.51, "dimensions_of_bonding": 3, "is_polar": false, "nearest_neighbours_Å": {"Cu–Cu": 2.41, "Ni–Cu": 2.53, "Hf–Ni": 2.63}, "neighbours": {"Hf": "4 Ni at 2.63 Å, 7 Cu (1 at 2.76, 2 at 2.79 and 4 at 2.94 Å) and 2 Hf at 3.33 Å", "Ni": "3 Cu at 2.53 Å and 6 Hf at 2.63 Å", "Cu1": "6 Cu at 2.41 Å and 3 Hf at 2.76 Å", "Cu2": "2 Cu at 2.41 Å, 2 Ni at 2.53 Å and 6 Hf (2 at 2.79 and 4 at 2.94 Å)"}, "shortest_distances_of_other_pairs_Å": {"Ni–Ni": 3.33}, "lowest_mixture_of_other_formulas": [{"formula": "Hf2Cu7", "space_group": "C2/m", "share_of_atoms": 0.5, "formation_energy_eV_per_atom": -0.168, "structure_is_by_analogy": true}, {"formula": "HfNi", "space_group": "Cmcm", "share_of_atoms": 0.333, "formation_energy_eV_per_atom": -0.5, "structure_is_from": "the Materials Project"}, {"formula": "HfNiCu", "space_group": "Cmcm", "share_of_atoms": 0.167, "formation_energy_eV_per_atom": -0.376, "structure_is_by_analogy": true}], "energy_above_that_mixture_meV_per_atom": 8}, "structure": {"cell": {"a": 6.74, "c": 3.334}, "sites": [["Hf", "3f", 0.4092, 0, 0], ["Ni", "2d", "1/3", "2/3", 0.5], ["Cu", "1a", 0, 0, 0], ["Cu", "3g", 0.7408, 0, 0.5]], "relaxed_in": "r²SCAN", "before_relaxation": {"source": "a guess, made by putting other elements into another crystal's structure, and relaxing or resizing it with learned potentials", "space_group": "P-62m", "cell": {"a": 6.782, "c": 3.267}, "sites": [["Hf", "3f", 0.4066, 0, 0], ["Ni", "2d", "1/3", "2/3", 0.5], ["Cu", "1a", 0, 0, 0], ["Cu", "3g", 0.7361, 0, 0.5]]}}, "notes_on_the_results": {"notes": ["The relaxed crystal is itself among the listed phases, one built by analogy with a form of Hf₃Cu₄Ge₂.", "No lower state came from starting with parallel or opposed spins."]}, "run_times": {"relaxation_and_ground_state": ["The learned potential PET-OMat, first guess at the structure, which DFT may not use (9 atoms): 11 s on 4 vCPUs (AMD EPYC).", "r²SCAN single point, 11 runs: from 15 s (9 atoms, 297 k-points, light settings) to 75 s (18 atoms, 162 k-points, spin-polarised, light settings) on 4 vCPUs (AMD EPYC), summing to 5.5 min.", "r²SCAN single point (18 atoms, 198 k-points, spin-polarised, light settings): 44 s on 16 vCPUs (AMD EPYC).", "r²SCAN relaxation (9 atoms, 396 k-points, 5 steps): 45 s on 4 vCPUs (AMD EPYC).", "r²SCAN single point with band energies (9 atoms, 432 k-points, bands at 162 k-points): 38 s on 4 vCPUs (AMD EPYC).", "r²SCAN single point with density of states (9 atoms, 225 k-points, 1,800-point k-mesh for the density of states): 29 s on 4 vCPUs (AMD EPYC).", "r²SCAN+SOC single point with density of states (9 atoms, 225 k-points, 1,800-point k-mesh for the density of states): 37 s on 16 vCPUs (AMD EPYC).", "Together these used 52 vCPU-minutes."]}}